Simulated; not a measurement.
{"material": "amorphous Ge₄₀Sb₁₄Te₄₆", "family": "selector and phase-change alloys", "design": {"base": "Te", "second": "Ge", "second_percent": 40, "third": "Sb", "third_percent": 14, "fourth": null, "fourth_percent": 0}, "nominal_atomic_percent": {"Ge": 40.0, "Sb": 14.0, "Te": 46.0}, "method": "One cell of this glass, which learned potentials quenched from the melt and DFT then relaxed. One cell's values scatter about the glass's. The melts were cooled under a load, which was chosen to bring six trial glasses near their measured densities. So fast a quench leaves more disorder than a real glass has, and the composition may really crystallise or unmix. VASP then calculated the cells in r²SCAN+rVV10 at one k-point, without spin. A cell counts as relaxed if no force is over 0.15 eV/Å. A learned potential proposes how the ions follow a strain or a field, and directions in which it slides are pinned. That can leave one cell's modulus a fifth too high. The moduli are Voigt's averages, an upper bound. Neighbours are counted within 0.4 Å of the sum of their covalent radii but not across four-membered rings, and their means are over the atoms. The mean bond length averages each kind of bond's median. The formation energy is from the elements' crystals and molecules, whose runs had their own cutoff and k-meshes, with no correction. The electrons' responses are plain r²SCAN's. The spectrum is of independent electrons on a finer mesh, with the empty bands raised by HSE06's shift. Tauc's line is fitted where α is 100,000 to 400,000 per cm. The index is at 1550 nm, from that spectrum alone. The index leaves out the defects' absorption, below the Tauc gap or under 0.25 eV in r²SCAN. A nearly gapless cell's index can be a fifth from the others'.", "check_against_measurements": {"summary": "Against measurements on chalcogenide films and glasses, this method's mean error, and its root-mean-square error in a change, were: density 3% low and 4% (32 cases, and 1 with no value); Young's modulus 14% low and 20% (32 cases); index 7% high and 11% (18 cases); dielectric constant κ 4% high and 24% (8 cases, and 2 with no value); Tauc gap 22% low and 29% (27 cases). Over amorphous materials of all sorts, they were 1% high and 2% for 50 bond lengths, and 1% high and 13% for 53 coordination numbers. Between like materials the Tauc gap did no better than predicting no change. There were too few cases to judge dielectric constant κ. No formation energy or thermal conductivity was compared.", "properties": {"density": {"bar": "met", "least_change_taken_as_resolved": "10%"}, "Young's modulus": {"bar": "missed, with an error in a change of 20%, against a bar of 13% and 44% for predicting no change", "least_change_taken_as_resolved": "22%"}, "refractive index": {"bar": "missed, with an error in a change of 11%, against a bar of 3.5% and 22% for predicting no change", "least_change_taken_as_resolved": "13%"}, "mean bond length": {"bar": "missed, with an error in a change of 2.7% among films, against a bar of 2% and 22% for predicting no change", "least_change_taken_as_resolved": "4%"}, "mean coordination number": {"bar": "missed, with an error in a change of 13% (15% among films), against a bar of 10% and 69% for predicting no change", "least_change_taken_as_resolved": "17%"}}, "failed": {"Tauc gap, between like materials": "an error in a change of 29%, against a bar of 9% and 24% for predicting no change"}}, "doubts": ["Its gap in r²SCAN is under 0.25 eV on the spectrum's finer mesh, and defect levels often inflate such a cell's ε∞, which here is 19.5."], "atoms_in_the_cell": {"Ge": 40, "Sb": 14, "Te": 46}, "density_g_per_cm3": 5.564, "youngs_modulus_gpa": 28.14, "mean_coordination": 2.94, "mean_bond_length_angstrom": 2.715, "formation_energy_ev_per_atom": 0.076, "static_dielectric_constant": 34.61, "refractive_index": 4.989, "tauc_gap_ev": 0.457, "bulk_modulus_gpa": 20.952, "shear_modulus_gpa": 11.025, "electronic_dielectric_constant": 19.523, "hse06_gap_between_levels_at_gamma_ev": 0.605, "failures": [], "structure_from_the_learned_potential": {"cubic_cell_side_angstrom": 14.589, "positions_angstrom": {"Ge": [[7.4, 4.97, 7.799], [13.282, 7.861, 7.303], [2.776, 9.83, 6.61], [2.109, 12.512, 13.609], [0.469, 0.27, 5.04], [1.19, 8.176, 7.561], [12.137, 8.557, 13.266], [9.738, 2.8, 2.011], [4.187, 1.987, 4.234], [7.286, 6.104, 0.809], [12.533, 11.748, 4.103], [14.036, 14.312, 11.627], [9.802, 11.779, 14.006], [8.797, 2.96, 4.39], [3.119, 5.064, 2.602], [0.228, 4.122, 0.698], [12.189, 7.66, 10.826], [8.402, 14.413, 11.91], [1.114, 7.171, 14.069], [10.523, 4.589, 12.836], [10.791, 4.605, 8.776], [12.815, 1.41, 4.217], [7.98, 12.994, 0.735], [5.803, 14.392, 9.196], [4.465, 3.855, 9.615], [12.069, 7.87, 5.048], [2.911, 11.95, 2.954], [7.467, 0.766, 4.568], [2.878, 11.657, 11.387], [6.85, 12.416, 6.141], [5.917, 0.946, 6.929], [12.254, 3.354, 6.962], [12.772, 0.081, 7.892], [4.404, 12.34, 9.543], [4.987, 12.795, 4.097], [2.315, 2.003, 12.123], [8.495, 2.223, 11.01], [5.692, 4.723, 6.076], [7.818, 13.064, 9.926], [6.047, 9.516, 14.133]], "Sb": [[14.03, 12.775, 13.805], [9.217, 9.234, 2.14], [1.232, 8.189, 10.282], [4.957, 8.665, 7.619], [0.221, 0.653, 0.63], [3.549, 6.3, 13.143], [11.691, 14.059, 10.339], [4.067, 2.962, 7.105], [10.456, 5.661, 4.063], [6.399, 4.041, 3.636], [9.056, 9.719, 7.849], [7.821, 4.098, 12.915], [4.294, 6.841, 5.441], [2.317, 12.171, 7.787]], "Te": [[6.336, 13.493, 13.234], [13.88, 12.73, 6.486], [3.02, 3.921, 0.089], [8.715, 13.047, 4.287], [2.878, 9.572, 4.014], [14.005, 5.515, 13.049], [11.414, 10.841, 1.255], [14.455, 2.105, 7.757], [13.304, 5.822, 9.08], [0.805, 6.485, 2.043], [1.892, 5.879, 6.551], [2.23, 4.676, 10.676], [0.678, 11.057, 10.045], [7.594, 6.725, 3.467], [11.219, 2.343, 10.791], [10.922, 10.643, 11.887], [13.061, 4.104, 4.512], [5.663, 0.311, 2.584], [14.133, 2.118, 12.71], [1.713, 14.557, 10.32], [6.513, 10.794, 10.099], [6.224, 5.786, 9.968], [10.624, 14.239, 13.387], [0.458, 13.029, 2.86], [0.068, 9.498, 13.614], [8.268, 2.504, 8.287], [3.723, 9.051, 11.406], [8.585, 8.184, 14.157], [9.442, 6.468, 7.103], [10.96, 1.105, 6.137], [3.009, 0.234, 14.423], [9.352, 12.635, 7.872], [1.829, 2.704, 3.414], [6.858, 9.7, 5.81], [6.774, 10.804, 1.86], [7.891, 2.115, 0.274], [3.567, 14.304, 5.811], [4.883, 7.458, 0.956], [11.583, 0.845, 1.975], [3.219, 10.771, 0.604], [10.469, 9.97, 5.343], [12.039, 9.58, 8.912], [5.233, 1.704, 11.022], [10.917, 5.022, 1.184], [13.824, 9.395, 3.821], [9.817, 6.501, 11.005]]}}, "structure_relaxed_by_dft": {"cubic_cell_side_angstrom": 14.624, "positions_angstrom": {"Ge": [[7.429, 4.891, 7.742], [13.375, 8.007, 7.376], [2.878, 9.822, 6.752], [2.168, 12.53, 13.706], [0.505, 0.302, 5.015], [1.241, 8.191, 7.673], [12.176, 8.448, 13.327], [9.722, 2.928, 1.902], [4.18, 1.882, 4.215], [7.565, 6.063, 0.654], [12.628, 11.97, 4.126], [14.077, 14.345, 11.626], [9.806, 11.789, 14.077], [8.941, 3.124, 4.339], [3.119, 5.067, 2.709], [0.223, 4.22, 0.883], [12.152, 7.715, 10.837], [8.483, 14.396, 11.92], [1.12, 7.177, 14.15], [10.444, 4.718, 12.69], [10.869, 4.548, 8.774], [12.892, 1.525, 4.151], [7.959, 13.057, 0.736], [5.837, 14.38, 9.197], [4.482, 3.752, 9.625], [12.26, 7.858, 5.046], [2.855, 11.959, 3.001], [7.511, 0.757, 4.564], [2.992, 11.64, 11.494], [6.895, 12.359, 6.171], [5.906, 0.854, 6.915], [12.27, 3.373, 6.93], [12.862, 0.106, 7.846], [4.471, 12.322, 9.611], [4.975, 12.742, 4.163], [2.301, 2.047, 12.11], [8.603, 2.147, 10.98], [5.695, 4.671, 6.04], [7.873, 13.064, 9.927], [5.992, 9.572, 14.148]], "Sb": [[14.114, 12.869, 13.878], [9.11, 9.387, 2.343], [1.279, 8.193, 10.407], [5.077, 8.54, 7.611], [0.306, 0.698, 0.583], [3.56, 6.289, 13.257], [11.765, 14.061, 10.22], [4.13, 2.886, 7.127], [10.037, 5.795, 4.088], [6.39, 3.929, 3.601], [9.188, 9.758, 7.787], [7.753, 4.054, 12.789], [4.272, 6.806, 5.405], [2.331, 12.16, 7.919]], "Te": [[6.35, 13.566, 13.254], [13.986, 12.756, 6.558], [3.024, 3.938, 0.193], [8.718, 12.98, 4.277], [2.936, 9.598, 4.16], [13.986, 5.512, 13.238], [11.346, 10.869, 1.438], [14.508, 2.151, 7.713], [13.3, 5.866, 9.119], [0.871, 6.598, 2.163], [1.828, 5.919, 6.518], [2.197, 4.517, 10.552], [0.731, 11.034, 10.201], [7.311, 6.703, 3.33], [11.309, 2.255, 10.678], [11.057, 10.663, 12.042], [12.891, 4.212, 4.496], [5.64, 0.181, 2.591], [14.147, 2.116, 12.702], [1.697, 0.002, 10.292], [6.592, 10.785, 10.127], [6.286, 5.674, 9.948], [10.62, 14.296, 13.451], [0.398, 13.078, 2.846], [0.018, 9.477, 13.698], [8.307, 2.421, 8.254], [3.818, 9.029, 11.428], [8.609, 8.395, 14.309], [9.485, 6.408, 7.045], [11.036, 1.096, 6.1], [3.055, 0.225, 14.486], [9.414, 12.657, 7.867], [1.785, 2.649, 3.45], [6.917, 9.648, 5.751], [6.646, 10.925, 1.825], [7.825, 2.172, 0.273], [3.493, 14.273, 5.892], [4.885, 7.449, 0.9], [11.675, 1.072, 1.872], [3.145, 10.718, 0.687], [10.698, 10.01, 5.381], [12.109, 9.698, 9.006], [5.252, 1.607, 11.018], [10.512, 5.298, 0.982], [13.912, 9.584, 3.84], [9.68, 6.808, 11.127]]}}, "run_times": ["melt and quench on a learned NEP in LAMMPS, and an anneal on PET-MAD-S 1.6, 6 runs (100 atoms): 1,228 to 1,309 s each on 4 vCPUs (AMD EPYC).", "r²SCAN+rVV10 relaxation in VASP, 6 runs (100 atoms): 443 to 1,121 s each on 16 vCPUs (AMD EPYC, Intel Xeon).", "r²SCAN response to a field in VASP, with no result, 2 runs: 130 to 3,822 s each on 16 vCPUs (AMD EPYC, Intel Xeon).", "r²SCAN+rVV10 elastic constants in VASP, 6 runs (100 atoms): 676 to 1,178 s each on 16 vCPUs (AMD EPYC, Intel Xeon).", "HSE06 levels in VASP, 4 runs (100 atoms): 164 to 248 s each on 16 vCPUs (AMD EPYC, Intel Xeon).", "r²SCAN optical spectrum in VASP, 4 runs (100 atoms): 377 to 651 s each on 16 vCPUs (AMD EPYC, Intel Xeon).", "r²SCAN response to a field in VASP, 2 runs (100 atoms): 3,692 to 4,133 s each on 16 vCPUs (AMD EPYC).", "r²SCAN+rVV10 force constants in VASP, 2 runs (100 atoms): 469 to 516 s each on 16 vCPUs (Intel Xeon)."]}